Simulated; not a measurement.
{"series": "Ions by the loss of SiMe3 from Al(SiMe3)X2, in the gas", "what_changes": "the ligand X", "about": "These values are gathered from the members' own records, and the series may have further members that aren't given here. A pair of members is compared in the methods that have both. The methods disagree on it if two put it in opposite orders, each by more than any stated margin, and it's otherwise too close to tell if one is within that margin. Signs are counted likewise. A percentage is null where the mean size is within the margin. Agreement between methods doesn't show that they're right.", "quantities": [{"quantity": "the threshold at 0 K of dissociative attachment, with the electron on what is lost, in eV", "methods_and_checks": ["A threshold is the least energy that an electron has to bring for the parts at rest, with no barrier or resonance calculated, and a negative one means that the step gives out energy. Single points in PySCF, in a triple-zeta basis with diffuse functions (quadruple zeta for CCSD(T)), on ωB97X-D3(BJ) structures, with a shared spin–orbit shift and, unless the value is vertical, zero-point energy. A member may never have been made. Each ion has the lowest form that any start reached. Other isomers weren't searched for, and may lie lower. Thresholds of attachment aren't checked against measurements."], "members": [{"member": "e⁻ + AlH2(SiMe3) → AlH2 + SiMe3⁻ (X = H)", "ωB97M-V": 2.06, "PBE0-D3(BJ)": 2.08, "r²SCAN-D4": 1.99, "B2GP-PLYP-D3(BJ)": 2.11, "CCSD(T)": 2.04}, {"member": "e⁻ + AlMe2(SiMe3) → AlMe2 + SiMe3⁻ (X = Me)", "ωB97M-V": 2.1, "PBE0-D3(BJ)": 2.1, "r²SCAN-D4": 2.01, "B2GP-PLYP-D3(BJ)": 2.13, "CCSD(T)": 2.08}, {"member": "e⁻ + Al(SiMe3)Cl2 → AlCl2 + SiMe3⁻ (X = Cl)", "ωB97M-V": 2.25, "PBE0-D3(BJ)": 2.27, "r²SCAN-D4": 2.16, "B2GP-PLYP-D3(BJ)": 2.29, "CCSD(T)": 2.22}], "agreement": {"margin": 0.05, "all methods": {"on_each_member's_sign": {"agree": 3, "disagree": 0}, "on_each_pair's_order": {"agree": 2, "disagree": 0, "too_close_to_tell": 1}}, "PBE0-D3(BJ) against ωB97M-V": {"on_each_member's_sign": {"agree": 3, "disagree": 0}, "on_each_pair's_order": {"agree": 2, "disagree": 0, "too_close_to_tell": 1}, "mean_difference": 0.0133, "mean_absolute_difference_as_percent_of_the_mean_size": 0.6, "mean_absolute_difference_in_changes_between_members_as_percent_of_their_mean_size": 10.5}, "r²SCAN-D4 against ωB97M-V": {"on_each_member's_sign": {"agree": 3, "disagree": 0}, "on_each_pair's_order": {"agree": 2, "disagree": 0, "too_close_to_tell": 1}, "mean_difference": -0.0833, "mean_absolute_difference_as_percent_of_the_mean_size": 3.9, "mean_absolute_difference_in_changes_between_members_as_percent_of_their_mean_size": 10.5}, "B2GP-PLYP-D3(BJ) against ωB97M-V": {"on_each_member's_sign": {"agree": 3, "disagree": 0}, "on_each_pair's_order": {"agree": 2, "disagree": 0, "too_close_to_tell": 1}, "mean_difference": 0.04, "mean_absolute_difference_as_percent_of_the_mean_size": 1.9, "mean_absolute_difference_in_changes_between_members_as_percent_of_their_mean_size": 10.5}, "CCSD(T) against ωB97M-V": {"on_each_member's_sign": {"agree": 3, "disagree": 0}, "on_each_pair's_order": {"agree": 2, "disagree": 0, "too_close_to_tell": 1}, "mean_difference": -0.0233, "mean_absolute_difference_as_percent_of_the_mean_size": 1.1, "mean_absolute_difference_in_changes_between_members_as_percent_of_their_mean_size": 5.3}}}, {"quantity": "the threshold at 0 K of dissociative ionisation, in eV", "methods_and_checks": ["A threshold is the least energy that an electron has to bring for the parts at rest, with no barrier or resonance calculated, and a negative one means that the step gives out energy. Single points in PySCF, in a triple-zeta basis with diffuse functions (quadruple zeta for CCSD(T)), on ωB97X-D3(BJ) structures, with a shared spin–orbit shift and, unless the value is vertical, zero-point energy. A member may never have been made. Each ion has the lowest form that any start reached. Other isomers weren't searched for, and may lie lower. The check that follows covers only the members that are marked as within it. On 16 measured thresholds of dissociative ionisation (of halomethanes, three hydrides and three carbonyls), ωB97M-V is off by a mean of 0.25 eV (2.1%), which passes the limit of 3% that was set beforehand, as do its trends."], "members": [{"member": "e⁻ + AlH2(SiMe3) → AlH2⁺ + SiMe3 + 2 e⁻ (X = H)", "ωB97M-V": 9.95, "PBE0-D3(BJ)": 10.01, "r²SCAN-D4": 9.96, "B2GP-PLYP-D3(BJ)": 9.94, "CCSD(T)": 10.05}, {"member": "e⁻ + AlMe2(SiMe3) → AlMe2⁺ + SiMe3 + 2 e⁻ (X = Me)", "ωB97M-V": 9.02, "PBE0-D3(BJ)": 9.02, "r²SCAN-D4": 8.96, "B2GP-PLYP-D3(BJ)": 9.01, "CCSD(T)": 9.16}, {"member": "e⁻ + Al(SiMe3)Cl2 → AlCl2⁺ + SiMe3 + 2 e⁻ (X = Cl)", "ωB97M-V": 10.91, "PBE0-D3(BJ)": 10.93, "r²SCAN-D4": 10.8, "B2GP-PLYP-D3(BJ)": 10.88, "CCSD(T)": 10.95}], "agreement": {"margin": 0.05, "all methods": {"on_each_member's_sign": {"agree": 3, "disagree": 0}, "on_each_pair's_order": {"agree": 3, "disagree": 0}}, "PBE0-D3(BJ) against ωB97M-V": {"on_each_member's_sign": {"agree": 3, "disagree": 0}, "on_each_pair's_order": {"agree": 3, "disagree": 0}, "mean_difference": 0.0267, "mean_absolute_difference_as_percent_of_the_mean_size": 0.3, "mean_absolute_difference_in_changes_between_members_as_percent_of_their_mean_size": 3.2}, "r²SCAN-D4 against ωB97M-V": {"on_each_member's_sign": {"agree": 3, "disagree": 0}, "on_each_pair's_order": {"agree": 3, "disagree": 0}, "mean_difference": -0.0533, "mean_absolute_difference_as_percent_of_the_mean_size": 0.6, "mean_absolute_difference_in_changes_between_members_as_percent_of_their_mean_size": 6.3}, "B2GP-PLYP-D3(BJ) against ωB97M-V": {"on_each_member's_sign": {"agree": 3, "disagree": 0}, "on_each_pair's_order": {"agree": 3, "disagree": 0}, "mean_difference": -0.0167, "mean_absolute_difference_as_percent_of_the_mean_size": 0.2, "mean_absolute_difference_in_changes_between_members_as_percent_of_their_mean_size": 1.1}, "CCSD(T) against ωB97M-V": {"on_each_member's_sign": {"agree": 3, "disagree": 0}, "on_each_pair's_order": {"agree": 3, "disagree": 0}, "mean_difference": 0.0933, "mean_absolute_difference_as_percent_of_the_mean_size": 0.9, "mean_absolute_difference_in_changes_between_members_as_percent_of_their_mean_size": 5.3}}}, {"quantity": "the threshold at 0 K of dissociative attachment, with the electron on what remains, in eV", "methods_and_checks": ["A threshold is the least energy that an electron has to bring for the parts at rest, with no barrier or resonance calculated, and a negative one means that the step gives out energy. Single points in PySCF, in a triple-zeta basis with diffuse functions (quadruple zeta for CCSD(T)), on ωB97X-D3(BJ) structures, with a shared spin–orbit shift and, unless the value is vertical, zero-point energy. A member may never have been made. Each ion has the lowest form that any start reached. Other isomers weren't searched for, and may lie lower. Thresholds of attachment aren't checked against measurements."], "members": [{"member": "e⁻ + AlH2(SiMe3) → AlH2⁻ + SiMe3 (X = H)", "ωB97M-V": 1.88, "PBE0-D3(BJ)": 1.8, "r²SCAN-D4": 1.74, "B2GP-PLYP-D3(BJ)": 1.95, "CCSD(T)": 1.84}, {"member": "e⁻ + AlMe2(SiMe3) → AlMe2⁻ + SiMe3 (X = Me)", "ωB97M-V": 2.1, "PBE0-D3(BJ)": 2.05, "r²SCAN-D4": 1.98, "B2GP-PLYP-D3(BJ)": 2.1, "CCSD(T)": 2.01}, {"member": "e⁻ + Al(SiMe3)Cl2 → AlCl2⁻ + SiMe3 (X = Cl)", "ωB97M-V": 0.75, "PBE0-D3(BJ)": 0.76, "r²SCAN-D4": 0.75, "B2GP-PLYP-D3(BJ)": 0.82, "CCSD(T)": 0.78}], "agreement": {"margin": 0.05, "all methods": {"on_each_member's_sign": {"agree": 3, "disagree": 0}, "on_each_pair's_order": {"agree": 3, "disagree": 0}}, "PBE0-D3(BJ) against ωB97M-V": {"on_each_member's_sign": {"agree": 3, "disagree": 0}, "on_each_pair's_order": {"agree": 3, "disagree": 0}, "mean_difference": -0.04, "mean_absolute_difference_as_percent_of_the_mean_size": 3.0, "mean_absolute_difference_in_changes_between_members_as_percent_of_their_mean_size": 6.7}, "r²SCAN-D4 against ωB97M-V": {"on_each_member's_sign": {"agree": 3, "disagree": 0}, "on_each_pair's_order": {"agree": 3, "disagree": 0}, "mean_difference": -0.0867, "mean_absolute_difference_as_percent_of_the_mean_size": 5.5, "mean_absolute_difference_in_changes_between_members_as_percent_of_their_mean_size": 10.4}, "B2GP-PLYP-D3(BJ) against ωB97M-V": {"on_each_member's_sign": {"agree": 3, "disagree": 0}, "on_each_pair's_order": {"agree": 3, "disagree": 0}, "mean_difference": 0.0467, "mean_absolute_difference_as_percent_of_the_mean_size": 3.0, "mean_absolute_difference_in_changes_between_members_as_percent_of_their_mean_size": 5.2}, "CCSD(T) against ωB97M-V": {"on_each_member's_sign": {"agree": 3, "disagree": 0}, "on_each_pair's_order": {"agree": 3, "disagree": 0}, "mean_difference": -0.0333, "mean_absolute_difference_as_percent_of_the_mean_size": 3.4, "mean_absolute_difference_in_changes_between_members_as_percent_of_their_mean_size": 8.9}}}]}